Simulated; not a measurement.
{"formula": "Mg14ZrAl", "space_group": "Amm2", "property": "orbital make-up of the electronic states", "method": {"name": "r²SCAN, with Löwdin's projections of the states", "program": "our DFT code", "known_error": "In our tests on 61 crystals, our DFT code and VASP agreed within 0.05 eV on a centre and 1 point on a share nine times in ten, but another choice of orbitals often changes a share by 10 to 60% of itself, and typically moves a centre by 0.1 eV, or by 0.3 for an early metal's d and 0.7 for a metal's p."}, "notes": ["Our DFT code projects the states on free atoms' orbitals, made orthogonal by Löwdin's method, and our own script averages over energy, so counts and shares are approximate.", "A shell's centre is the mean energy of the middle 80% of its filled states, over all its element's atoms, and its marks are the means around their 10% and 90% points. Its count includes its share of the bonds, so a formally empty shell has one too.", "Energies are from the Fermi level, and states are counted down to −17 eV. A shell may have gaps between its marks, so its centre is a mean and needn't be a level. Weight in a distant band can pull a mark far out, and the centre too.", "Densities of states are of both spins, and are converged to about 5%, except beside narrow peaks and in dips. Those at the Fermi level are averaged over about 0.1 eV, so beside a steep edge they take in its tail."], "caution": "Some of these results are doubtful; see the notes after them.", "values": {"filled_shells": {"Zr 4d": {"electrons_per_atom": 3.9, "centre_eV": -1.25, "lower_mark_eV": -3.3, "upper_mark_eV": -0.3}, "Al 3p": {"electrons_per_atom": 3.3, "centre_eV": -2.5, "lower_mark_eV": -4.9, "upper_mark_eV": -0.8}}, "states_at_the_fermi_level_per_eV_per_atom": 0.46, "mean_states_per_eV_per_atom_in_ranges_from_the_fermi_level": {"−1.5 to 0 eV": 0.46, "−0.3 to 0 eV": 0.42, "0 to 0.3 eV": 0.47, "0 to 1.5 eV": 0.46}, "shares_at_the_fermi_level_percent": {"Zr 4d": 22, "Al 3p": 4, "the rest": 73}, "states_at_the_fermi_level_per_eV_per_atom_of_its_element": {"Zr 4d": 1.67, "Al 3p": 0.33}}, "structure": {"cell": {"a": 10.164, "b": 6.199, "c": 11.13}, "sites": [["Mg", "2a", 0, 0, 0.0007], ["Mg", "2a", 0, 0, 0.5], ["Mg", "4c", 0.2485, 0, 0.6616], ["Mg", "4c", 0.2588, 0, 0.1592], ["Mg", "4d", 0, 0.2477, 0.2499], ["Mg", "4e", 0.5, 0.247, 0.7537], ["Mg", "8f", 0.2531, 0.2475, 0.4141], ["Zr", "2b", 0.5, 0, 0.5046], ["Al", "2b", 0.5, 0, 0.9964]], "relaxed_in": "r²SCAN", "starting_structure": "a calculated one from the Alexandria database"}, "ground_state": {"method": "r²SCAN", "program": "our DFT code", "energy_above_hull_meV_per_atom": 68, "magnetic_order": "none"}, "notes_on_the_results": {"notes": ["Within 1.5 eV of the Fermi level the density of states, per eV and atom and averaged over about 0.1 eV, is highest (0.58) at −1.15 eV. Within 1.5 eV of the Fermi level it is lowest (0.34) at −0.60 eV.", "The rest of the states lies in shells that aren't named, such as most elements' outer s, or in no orbital, as between the atoms. At the Fermi level it is so large that the named shells are a poor description. Most metals' empty p shells aren't projected on, so their neighbours' counts and shares take in part of that weight.", "The remaining notes are on the crystal's structure and ground state.", "Learned potentials relaxed some other structures of this formula and put them higher, and DFT didn't calculate them, so one may still be lower."]}, "run_times": {"this_property": ["Our DFT code, r²SCAN single point with density of states (16 atoms, 196 k-points, 1,008-point k-mesh for the density of states): 67 s on 16 vCPUs (AMD EPYC)."]}}